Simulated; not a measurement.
{"formula": "YbFe6Ge6", "space_group": "P6/mmm", "property": "Bader charges", "method": {"name": "r²SCAN, with Bader's analysis of the density", "program": "our DFT code", "known_error": "In our tests on over 100 crystals, our DFT code's and VASP's mean charges of an element differed by 0.01 e in the median, and by about 0.3 e at most, in perchlorates, where our DFT code's match a calculation with all the electrons."}, "notes": ["Sites are numbered by element in the order of the structure's list, and are given only where an element's atoms differ by 0.05 e or more.", "A Bader charge is not an oxidation state: in a salt it's usually smaller, and in an alloy it also counts how the atoms share the space.", "Our own script averages the atoms' charges, and gives any maximum of the density on a bond between two like atoms of a non-metal or metalloid to those atoms.", "Electrons between the atoms, as in an electride, count as an atom's unless the density has a maximum there.", "The values leave out spin–orbit coupling.", "The remaining notes are on the crystal's structure and ground state.", "r²SCAN binds trivalent Yb too weakly, by about 0.6 eV for each Yb atom beyond its usual error, and divalent YbCl₂ by 0.4, in our tests against measurement. It also puts Yb's filled 4f levels too high, which narrows the gap of a compound of divalent Yb or closes it.", "r²SCAN can give a metal moments that are too large, or that the real one lacks, and can choose the wrong order."], "structure": {"cell": {"a": 5.109, "c": 8.147}, "sites": [["Yb", "1a", 0, 0, 0], ["Fe", "6i", 0.5, 0, 0.2502], ["Ge", "2c", "1/3", "2/3", 0], ["Ge", "2d", "1/3", "2/3", 0.5], ["Ge", "2e", 0, 0, 0.3455]], "relaxed_in": "r²SCAN", "starting_structure": "a calculated one from the Materials Project"}, "values": {"mean_charges_e": {"Yb": 1.34, "Fe": 0.15, "Ge": -0.38}, "charges_of_unlike_sites_e": {"Ge1": -0.61, "Ge2": -0.18, "Ge3": -0.34}, "mean_basin_volumes_Å3": {"Yb": 14.0, "Fe": 11.7, "Ge": 16.6}}, "ground_state": {"method": "r²SCAN", "program": "our DFT code", "energy_above_hull_meV_per_atom": 0, "magnetic_order": "antiferromagnetic"}, "notes_on_the_results": {"notes": ["The remaining notes are on the crystal's structure and ground state.", "Spin–orbit coupling takes the ground state's density of states at the Fermi level from 0.26 to 0.33 per eV per atom."]}, "run_times": {"this_property": ["Our DFT code, r²SCAN single point with Bader charges (13 atoms, 600 k-points, spin-polarised): 2.1 min on 16 vCPUs (AMD EPYC)."]}}